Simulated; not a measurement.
{"formula": "Mg16GaAl12", "space_group": "Cm", "property": "orbital make-up of the electronic states", "method": {"name": "r²SCAN, with Löwdin's projections of the states", "program": "our DFT code", "known_error": "In our tests on 61 crystals, our DFT code and VASP agreed within 0.05 eV on a centre and 1 point on a share nine times in ten, but another choice of orbitals often changes a share by 10 to 60% of itself, and typically moves a centre by 0.1 eV, or by 0.3 for an early metal's d and 0.7 for a metal's p."}, "notes": ["Our DFT code projects the states on free atoms' orbitals, made orthogonal by Löwdin's method, and our own script averages over energy, so counts and shares are approximate.", "A shell's centre is the mean energy of the middle 80% of its filled states, over all its element's atoms, and its marks are the means around their 10% and 90% points. Its count includes its share of the bonds, so a formally empty shell has one too.", "Energies are from the Fermi level, and states are counted down to −17 eV. A shell may have gaps between its marks, so its centre is a mean and needn't be a level. Weight in a distant band can pull a mark far out, and the centre too.", "Densities of states are of both spins, and are converged to about 5%, except beside narrow peaks and in dips. Those at the Fermi level are averaged over about 0.1 eV, so beside a steep edge they take in its tail."], "caution": "Some of these results are doubtful; see the notes after them.", "values": {"filled_shells": {"Ga 4s": {"electrons_per_atom": 1.4, "centre_eV": -6.03, "lower_mark_eV": -9.2, "upper_mark_eV": -1.3}, "Ga 4p": {"electrons_per_atom": 2.8, "centre_eV": -3.25, "lower_mark_eV": -6.8, "upper_mark_eV": -0.7}, "Al 3p": {"electrons_per_atom": 3.0, "centre_eV": -3.3, "lower_mark_eV": -6.7, "upper_mark_eV": -0.9}}, "states_at_the_fermi_level_per_eV_per_atom": 0.35, "mean_states_per_eV_per_atom_in_ranges_from_the_fermi_level": {"−1.5 to 0 eV": 0.34, "−0.3 to 0 eV": 0.34, "0 to 0.3 eV": 0.36, "0 to 1.5 eV": 0.41}, "shares_at_the_fermi_level_percent": {"Al 3p": 38, "Ga 4p": 4, "Ga 4s": 1, "the rest": 57}, "states_at_the_fermi_level_per_eV_per_atom_of_its_element": {"Ga 4s": 0.15, "Ga 4p": 0.4, "Al 3p": 0.31}}, "structure": {"cell": {"a": 10.426, "b": 14.62, "c": 8.994, "beta": 124.27}, "sites": [["Mg", "2a", 0, 0, 0], ["Mg", "2a", 0.0051, 0, 0.3504], ["Mg", "2a", 0.315, 0, 0.0572], ["Mg", "2a", 0.3583, 0, 0.6808], ["Mg", "4b", 0.0174, 0.3091, 0.6629], ["Mg", "4b", 0.0436, 0.3641, 0.3536], ["Mg", "4b", 0.2024, 0.2018, 0.0291], ["Mg", "4b", 0.3305, 0.3243, 0.356], ["Mg", "4b", 0.3469, 0.3404, 0.7484], ["Mg", "4b", 0.4472, 0.1548, 0.9495], ["Ga", "2a", 0.6402, 0, 0.6699], ["Al", "2a", 0.6399, 0, 0.1764], ["Al", "2a", 0.821, 0, 0.5384], ["Al", "4b", 0.0965, 0.0933, 0.7143], ["Al", "4b", 0.185, 0.1856, 0.5307], ["Al", "4b", 0.2319, 0.4068, 0.9878], ["Al", "4b", 0.2694, 0.0917, 0.3363], ["Al", "4b", 0.4984, 0.314, 0.1615]], "relaxed_in": "r²SCAN", "starting_structure": "a calculated one from the Alexandria database"}, "ground_state": {"method": "r²SCAN", "program": "our DFT code", "energy_above_hull_meV_per_atom": 13, "magnetic_order": "none"}, "notes_on_the_results": {"notes": ["Within 1.5 eV of the Fermi level the density of states, per eV and atom and averaged over about 0.1 eV, is highest (0.45) at +0.45 eV. Within 1.5 eV of the Fermi level it is lowest (0.28) at −0.70 eV.", "The rest of the states lies in shells that aren't named, such as most elements' outer s, or in no orbital, as between the atoms. At the Fermi level it is so large that the named shells are a poor description. Most metals' empty p shells aren't projected on, so their neighbours' counts and shares take in part of that weight.", "The remaining notes are on the crystal's structure and ground state.", "Learned potentials relaxed some other structures of this formula and put them higher, and DFT didn't calculate them, so one may still be lower."]}, "run_times": {"this_property": ["Our DFT code, r²SCAN single point with density of states (29 atoms, 5×5×5 k-mesh, 9×9×9 k-mesh for the density of states): 2.8 min on 16 vCPUs (AMD EPYC)."]}}